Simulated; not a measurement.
{"formula": "ThRh", "space_group": "Cmcm", "property": "phonon-limited electrical resistivity", "method": {"name": "Harmonic phonons and their coupling to the electrons by linear response in r²SCAN, without spin–orbit coupling, and then the Boltzmann equation, whose result our own script scales to the converged plasma energy", "program": "dft", "known_error": "In our tests it gave 0.35 to 1.6 times the measured resistivities of 37 compounds, and typically 0.85 times."}, "notes": ["The mesh of phonons stands for a supercell 12 Å wide. The electrons' smearing of 0.4 eV, with which the phonons were calculated, can hide a weak charge-density wave. For the sums over the Fermi surface, the phonons and their coupling were interpolated onto a much denser mesh.", "The resistivity that is given without an axis is the inverse of the conductivity's mean over directions, the mean free path is a mean too, and the plasma energy a root mean square.", "The mean free path isn't scaled to the converged plasma energy, and its convergence with the mesh for the Fermi surface wasn't checked. With an eighth of the points on the mesh for the Fermi surface, the resistivity comes out within 1%, and the wire's differs by under 1%. The full mesh's density of states is within 3% of the converged one. The phonons' own mesh wasn't refined. At q = (0, 1, 0), q = (0, 1, 0.5), q = (0.5, 0.5, 0) and q = (0.5, 0.5, 0.5) in the reciprocal axes of the cell that is given, where a distortion would double the primitive cell, the phonons are merely interpolated, so an instability there could be missed.", "Spin–orbit coupling is left out, which may matter with Th.", "In our tests on 20 superconductors, λ in r²SCAN was typically 1.5 times the value inferred from experiment."], "caution": "The crystal's structure or ground state is in some doubt; see the notes after the results.", "values": {"resistivity_300K_microohm_cm": 14, "resistivity_by_axis_300K_microohm_cm": {"a": 13, "b": 20, "c": 11}, "resistivity_rise_300K_percent_per_K": 0.34, "resistivity_77K_microohm_cm": 2.9, "resistivity_of_8nm_wire_along_best_of_three_axes_300K_microohm_cm": 20, "current_weighted_mean_free_path_300K_nm": 9.0, "drude_lifetime_300K_fs": 12, "electronic_thermal_conductivity_by_wiedemann_franz_300K_W_per_m_K": 53, "plasma_energy_eV": 5.5, "plasma_energy_by_axis_eV": {"a": 5.6, "b": 4.5, "c": 6.2}, "root_mean_square_fermi_speed_1e6_m_per_s": 0.66, "states_of_both_spins_at_fermi_level_per_eV_per_atom": 0.61, "electron_phonon_coupling_lambda": 0.37, "transport_electron_phonon_coupling": 0.36, "phonon_energy_below_which_half_of_the_transport_coupling_lies_meV": 9.6, "phonon_energy_below_which_half_of_the_resistivity_at_77K_lies_meV": 8.8}, "structure": {"cell": {"a": 3.89, "b": 11.587, "c": 4.117}, "sites": [["Th", "4c", 0, 0.1353, 0.25], ["Rh", "4c", 0, 0.4013, 0.25]], "relaxed_in": "r²SCAN", "starting_structure": "a calculated one from the Materials Project"}, "ground_state": {"method": "r²SCAN", "program": "dft", "energy_above_hull_meV_per_atom": 0, "magnetic_order": "none"}, "notes_on_the_results": {"notes": ["In μΩ cm, the resistivity is 1207 times the transport coupling, λ_tr, over the square of the plasma energy in eV, times 0.99 for how fully 300 K excites the phonons, and times 0.96 for the rest: the current favours the states that scatter least, and the bands change within kT of the Fermi level. The rise with temperature and the value at 77 K are by Ziman's formula, which at 77 K lay 10 to 80% above the full Boltzmann equation in our tests.", "The wire is a square one along c, the best of three directions at right angles, whose walls scatter every electron diffusely. Wires in other directions may differ: in our two tests on cubic metals, they gave up to 7% more in NiAl, and about twice as much in ReO₃.", "The remaining notes are on the crystal's structure and ground state.", "Learned potentials relaxed some other structures of this formula and put them higher, and DFT didn't calculate them, so one may still be lower."]}, "run_times": {"this_property": ["r²SCAN single point (4 atoms, 120 k-points): 7 s on 4 vCPUs (AMD EPYC).", "r²SCAN relaxation (4 atoms, 400 k-points, 5 steps): 19 s on 4 vCPUs (AMD EPYC).", "r²SCAN relaxation (4 atoms, 2,112 k-points, 5 steps): 18 s on 16 vCPUs (AMD EPYC).", "r²SCAN DFPT electron–phonon coupling with its ground state, Boltzmann resistivity and Eliashberg equations (4 atoms, 324 k-points, 12-point q-mesh, 12,000-point fine k- and q-mesh): 61 min on 16 vCPUs (AMD EPYC).", "Together these used 16 vCPU-hours."]}}